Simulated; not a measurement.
{"property": "core-level binding energies and their shifts (XPS)", "surface": "bare Rh(111)", "species": "pyridine (pyridine), adsorbed whole. Its N is bonded to 1 Rh of the surface; 5 of its C are each bonded to 1 Rh of the surface.", "structure_from": "r²SCAN+rVV10 in our DFT code relaxed it, after a search with a learned potential. It's the lowest structure found in which the adsorbate stays whole, and its reactions, which may lead lower, weren't searched for. In that functional it lies at -2.71 eV from the clean slab and the free adsorbate.", "series": ["Core levels after adsorption of aromatic rings on bare Rh(111), changing the ring", "Core levels after adsorption of pyridine on the close-packed faces of bare metals, changing the metal"], "slab": "The slab was cut from the bulk crystal, with 4 atomic layers. The lowest 2 are held at the bulk's places. Here its cell has 64 Rh, 5 C, N and 5 H in all, on 0.99 nm², which makes 1.01 of the added species per nm².", "definition": "A binding energy is the energy that takes one electron out of that atom's core shell, with the other electrons relaxed and the nuclei held, as in the main line of an X-ray photoelectron spectrum (XPS). It counts from the Fermi level. For a shift from a gas, the clean face's work function is added. A shift is this line less the other, so that a positive one is a higher binding energy. Its initial-state part is the change in the depth of the shell's Kohn–Sham level without a hole, and its final-state part is the rest, which is negative where the hole is better screened. Satellites, multiplets and vibrations are left out.", "method": "Plane-wave PAW DFT in VASP 6.6.1, in r²SCAN, RPBE and PBEsol, all on that one structure, with a cutoff of 450 eV, real-space projectors, Gaussian smearing of 0.15 eV, a Γ-centred 3×3 mesh, and the Coulomb kernel cut off across the vacuum. The PAW files are Rh, C, N_GW and H. Each energy is the difference of two self-consistent total energies, with and without the hole (ΔSCF). The hole is spherical and has no spin, and the rest of the core is frozen. The runs have no spin. The electron goes to the Fermi level. Our own classical correction, for a charge and its mirror image with the calculated dipole, takes out the repulsion of the hole's periodic images. Charges are Bader's, from critic2, and count the hole's own. They're only a rough guide to a shift, since a hole makes its atom's basin swell, and the border between two atoms of one element moves easily. So a species' gain of Bader electrons overstates what the hole draws from the slab, most of all where its atom is bonded to the surface. A bond here is a distance within about 0.4 Å of the sum of two covalent radii.", "scale": "The calculation gives only differences, so each functional is made to match one measured line of each element, which no shift depends on: N 1s at 405.52 eV in NH3 gas (as given by Jana and Herbert, 2023); C 1s at 290.84 eV in CH4 gas (as given by Wang and Chong, 2025); Rh 3d5/2 at 307.2 eV from the Fermi level in rhodium (as given by the X-Ray Data Booklet).", "known_errors": "Our lab check was on faces of metals, clean and with atoms or small molecules. r²SCAN missed 19 measured shifts of the substrate's own top atoms by 0.07 eV on average, or 20% of their mean size (RPBE by 0.06 eV and PBEsol by 0.06 eV), and by 0.1 at most, and had the right sign in 15 of the 15 of 0.2 eV or more. It missed 34 binding energies by 0.20 eV on average, or 0.05% (RPBE by 0.26 eV and PBEsol by 0.27 eV), and by 0.7 at most. In a change of those from one species or surface to another it missed by 0.29 eV, or 23% of the changes' mean size. That met our own marks. It had no case like this one, with such a species on this sort of substrate, so these values' errors may be larger. On the molecules by which we chose the PAW files, r²SCAN's shifts differed on average from those of all-electron PySCF, whose whole core relaxes, by 0.04 eV for N (1%; 8 molecules; 0.02 eV in the final-state part alone) and 0.05 eV for C (1%; 10 molecules; 0.03 eV in the final-state part alone). No all-electron calculation has tested the frozen core of Rh. In tests on Al, Cu or Ru, a line moved by 0.02 eV on average and 0.07 at most with the holes twice as far apart, at the same coverage (6 holes, in PBEsol); by 0.01 eV on average and 0.02 at most with a finer k-mesh (6 holes, in PBEsol); by 0.04 eV on average and 0.14 at most with a cutoff of 600 eV and exact projectors (6 holes, in r²SCAN). At the top of a tall species the holes' distance moved one by 0.11 eV. No thicker slab of a metal was tested. No shift of a surface species from a free molecule was checked against measurements, and such a one also has the error of the face's vacuum level. The lines are for this coverage, and include the field of the species in the other cells. In three PBEsol tests outside metals, a quarter of the coverage moved a line by 0.14 to 0.37 eV, or 14 to 27% of the species' change to the vacuum level. A line also depends on its structure: bonds 0.02 Å shorter moved one molecule's Hf 4f by 0.22 eV.", "substrate": {"about": "Its own lines are of a hole in a supercell of 64 atoms of the bulk crystal, at the slab's calculated lattice. The scales' crystals have lattices of their own, so even a pure metal's line can differ a little from the one that sets its scale.", "binding_energy_eV": {"Rh 3d5/2": {"r²SCAN": 307.22, "RPBE": 307.22, "PBEsol": 307.22}}, "clean_face's_work_function_eV": {"r²SCAN": 5.14, "RPBE": 4.97, "PBEsol": 5.29}, "work_function_with_the_species_in_r²SCAN_eV": 4.39}, "lines": [{"line": "N 1s", "atom": "N1", "which_is": "N in pyridine, bonded to 2 C, and to Rh of the surface", "atoms_like_it_with_itself": 1, "bond_lengths_ang": {"C": [1.39, 1.39], "surface Rh": [2.09]}, "height_over_the_clean_face's_outermost_heavy_atom_ang": 2.1, "binding_energy_eV": {"r²SCAN": 397.74, "RPBE": 397.78, "PBEsol": 397.91}, "shifts": [{"from": "free pyridine's N bonded to 2 C", "eV": {"r²SCAN": -1.7, "RPBE": -1.74, "PBEsol": -1.49}, "initial-state_part_in_r²SCAN_eV": 1.69, "final-state_part_in_r²SCAN_eV": -3.39}], "in_r²SCAN": {"bader_charge_without_and_with_the_hole_e": [-1.14, -1.16], "species'_gain_of_bader_electrons_with_the_hole": 0.83, "correction_for_the_hole's_images_already_included_eV": 0.0}}, {"line": "C 1s", "atom": "C2", "which_is": "C in pyridine, bonded to H, N and C, and to Rh of the surface", "atoms_like_it_with_itself": 2, "bond_lengths_ang": {"H": [1.09], "N": [1.39], "C": [1.43], "surface Rh": [2.18]}, "height_over_the_clean_face's_outermost_heavy_atom_ang": 2.1, "binding_energy_eV": {"r²SCAN": 284.81, "RPBE": 284.8, "PBEsol": 284.88}, "shifts": [{"from": "free pyridine's C bonded to H, N and C", "eV": {"r²SCAN": -1.39, "RPBE": -1.44, "PBEsol": -1.22}, "initial-state_part_in_r²SCAN_eV": 1.58, "final-state_part_in_r²SCAN_eV": -2.97}], "in_r²SCAN": {"bader_charge_without_and_with_the_hole_e": [0.36, -0.77], "species'_gain_of_bader_electrons_with_the_hole": 0.85, "correction_for_the_hole's_images_already_included_eV": -0.01}}, {"line": "C 1s", "atom": "C3", "which_is": "C in pyridine, bonded to H and 2 C, and to Rh of the surface", "atoms_like_it_with_itself": 3, "bond_lengths_ang": {"H": [1.09], "C": [1.43, 1.46], "surface Rh": [2.17]}, "height_over_the_clean_face's_outermost_heavy_atom_ang": 2.2, "binding_energy_eV": {"r²SCAN": 284.17, "RPBE": 284.19, "PBEsol": 284.26}, "shifts": [{"from": "free pyridine's C bonded to H and 2 C (the one at 290.70 eV in r²SCAN, 1.39 and 1.39 Å from its heavy neighbours)", "eV": {"r²SCAN": -1.4, "RPBE": -1.47, "PBEsol": -1.26}, "initial-state_part_in_r²SCAN_eV": 1.55, "final-state_part_in_r²SCAN_eV": -2.95}], "in_r²SCAN": {"bader_charge_without_and_with_the_hole_e": [-0.09, -1.2], "species'_gain_of_bader_electrons_with_the_hole": 0.85, "range_of_the_like_atoms'_initial-state_shifts_from_this_one_eV": [-0.07, 0.01], "correction_for_the_hole's_images_already_included_eV": -0.01}}, {"line": "Rh 3d5/2", "atom": "Rh4", "which_is": "surface Rh bonded to 9 Rh, and to 2 C of the species", "atoms_like_it_with_itself": 2, "bond_lengths_ang": {"Rh": "2.63 to 2.85", "species C": [2.17, 2.18]}, "height_over_the_clean_face's_outermost_heavy_atom_ang": 0.1, "binding_energy_eV": {"r²SCAN": 307.12, "RPBE": 307.11, "PBEsol": 307.09}, "shifts": [{"from": "the substrate's own line", "eV": {"r²SCAN": -0.1, "RPBE": -0.11, "PBEsol": -0.13}, "initial-state_part_in_r²SCAN_eV": -0.36, "final-state_part_in_r²SCAN_eV": 0.26}], "in_r²SCAN": {"bader_charge_without_and_with_the_hole_e": [0.06, -0.06], "correction_for_the_hole's_images_already_included_eV": 0.0}}, {"line": "Rh 3d5/2", "atom": "Rh5", "which_is": "surface Rh bonded to 9 Rh, and to N of the species", "atoms_like_it_with_itself": 1, "bond_lengths_ang": {"Rh": "2.67 to 2.76", "species N": [2.09]}, "height_over_the_clean_face's_outermost_heavy_atom_ang": 0.1, "binding_energy_eV": {"r²SCAN": 306.99, "RPBE": 306.98, "PBEsol": 306.98}, "shifts": [{"from": "the substrate's own line", "eV": {"r²SCAN": -0.23, "RPBE": -0.24, "PBEsol": -0.24}, "initial-state_part_in_r²SCAN_eV": -0.36, "final-state_part_in_r²SCAN_eV": 0.13}], "in_r²SCAN": {"bader_charge_without_and_with_the_hole_e": [0.14, 0.01], "correction_for_the_hole's_images_already_included_eV": 0.0}}, {"line": "Rh 3d5/2", "atom": "Rh6", "which_is": "surface Rh bonded to 9 Rh, and to C of the species", "atoms_like_it_with_itself": 1, "bond_lengths_ang": {"Rh": "2.69 to 2.74", "species C": [2.19]}, "height_over_the_clean_face's_outermost_heavy_atom_ang": 0.1, "binding_energy_eV": {"r²SCAN": 306.83, "RPBE": 306.83, "PBEsol": 306.83}, "shifts": [{"from": "the substrate's own line", "eV": {"r²SCAN": -0.39, "RPBE": -0.39, "PBEsol": -0.39}, "initial-state_part_in_r²SCAN_eV": -0.55, "final-state_part_in_r²SCAN_eV": 0.16}], "in_r²SCAN": {"bader_charge_without_and_with_the_hole_e": [0.03, -0.09], "correction_for_the_hole's_images_already_included_eV": 0.0}}], "agreement_of_the_functionals": {"shifts_whose_sign_they_agree_on": 5, "shifts_whose_sign_they_disagree_on": 0, "other_shifts_within_0.1_eV_of_zero_in_one_or_more": 1, "their_mean_span": "0.12 eV, or 14% of the shifts' mean size"}, "clean_face's_top_atoms'_binding_energies_in_r²SCAN_eV": ["Rh bonded to 9 Rh, 0.0 Å deep: 306.79", "Rh bonded to 12 Rh, 2.2 Å deep: 307.41"], "structure": {"about": "In Å, with z along the outward normal. The atoms with lines are numbered, and the rest of the species and the slab's nearest atoms follow.", "cell_ang": [[10.714, 0.0, 0.0], [-5.357, 9.279, 0.0], [0.0, 0.0, 20.0]], "atoms": ["N1 0.00 0.00 0.00", "C2 1.18 -0.74 0.03", "C3 1.22 -2.17 0.09", "Rh4 -1.42 -1.55 -1.98", "Rh5 0.01 0.78 -1.93", "Rh6 0.01 -3.84 -1.95", "C 0.00 -2.96 0.05", "C -1.22 -2.17 0.09", "C -1.17 -0.75 0.03", "H 0.00 -3.91 0.58", "H -2.13 -2.64 0.45", "H -2.05 -0.17 0.32", "H 2.05 -0.17 0.32", "H 2.13 -2.64 0.46", "Rh 1.44 -1.55 -1.97", "Rh -4.05 -1.54 -2.10", "Rh 1.34 3.10 -2.08", "Rh -2.70 -3.89 -2.09", "Rh -2.65 -0.78 -4.23", "Rh -1.33 3.10 -2.08", "Rh -1.33 -6.17 -2.08", "Rh -2.72 0.81 -2.10", "Rh 1.34 -6.17 -2.08", "Rh 2.73 0.80 -2.10", "Rh -1.31 -3.08 -4.22", "Rh 2.72 -3.89 -2.09", "Rh -1.31 1.53 -4.22", "Rh 1.34 -3.08 -4.22", "Rh 1.34 1.53 -4.22", "Rh 0.01 -5.38 -4.22", "Rh 0.01 -0.78 -4.21", "Rh -6.65 -1.54 -2.10"]}, "run_times": ["the ground state of a slab in VASP, in PBEsol and then RPBE and then r²SCAN (75 atoms): 1,580 s on 16 vCPUs (Intel Xeon).", "a core hole of a slab in VASP, in PBEsol and then RPBE and then r²SCAN, 6 runs (75 atoms): 1,661 to 2,989 s each on 16 vCPUs (AMD EPYC)."]}